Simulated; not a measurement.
{"material": "amorphous SiO₂/largely crystalline HfO₂ with an oxide layer of 75% Y and 25% Ga", "family": "dipole layers between amorphous silica and largely crystalline hafnia", "design": {"dopant": "Ga", "codopant": "Y", "share": 75}, "added_cations_1e14_per_cm2": {"Ga": 1.81, "Y": 5.44}, "method": "Learned potentials made this structure. NEP89 quenched the two films, and PET-MAD relaxed them, and then, with every mass set to 25 u, melted the middle of the stack at 5000 K, held it at 3200 K for 4.5 ps, cooled it to 1400 K in 9 ps and then to 100 K, and relaxed it. r²SCAN at 500 eV (PAW, Γ point, dipole correction) then relaxed it for up to 12 steps, towards 0.12 eV/Å. Atoms tagged 0 stayed where the potentials put them, and those tagged 2 moved as one body. The undoped stacks' and crystalline oxides' values were calculated beforehand in the DFT code, with the same PAW files. A threshold shift is the vacuum step of a blank, which is the same stack with a layer of HfO₂, less this stack's.", "check_against_measurements": "This method missed its check: for six elements, differences between mean shifts were 0.32 V off, where 0.25 was allowed and predicting no change gives 0.44. That supports a large change's direction, and not its size. The other quantities are unchecked. No measured shift was compared for Ga. Measured with Y alone, in other stacks: −0.14 V for 0.1 nm of its oxide, and −0.22 V for 0.7 nm (Zheng et al., IEEE Transactions on Electron Devices, 2022).", "limits": "There is no silicon channel, gate metal or fixed charge, and the layer was put at the interface by hand. The potentials have no explicit long-range electrostatics. PET-MAD's energies favour large dipoles more than r²SCAN's do, so it probably exaggerates differences between layers. The slab's free faces can set its gap. The melt's height is fixed by an assumed volume for each oxide, which the added thickness mostly repeats.", "note": "This is one small glass. Its step scatters from glass to glass by 0.6 to 1.2 V, depending on the layer, so only the mean of many is a prediction. A state's shares are as the DFT code divides it among the atoms, and another division would give other shares.", "zero_of_the_shifts": "The blank only adds HfO₂ to HfO₂, which should shift nothing, yet its vacuum step lies 0.26 ± 0.05 V from that of the stack with no layer, for an unknown cause. So the zero of these shifts is unsure by about that much, and those from the blank were mostly more negative than the measured ones. This layer's mean shift is negative from the blank and positive from the stack with no layer, so the calculation doesn't show which way it moves a threshold.", "threshold_shift_of_all_cells_V": {"mean": -0.229, "standard_error": 0.067, "cells": 128, "mean_from_the_stack_with_no_layer": 0.036}, "r2SCAN": {"vacuum_step_hafnia_less_silica_eV": -1.868, "slab_gap_eV": 3.864, "highest_filled_state_shares": {"O": 0.95, "Si": 0.04, "Hf": 0.0, "Ga": 0.0, "Y": 0.01}, "lowest_empty_state_shares": {"O": 0.41, "Si": 0.0, "Hf": 0.59, "Ga": 0.0, "Y": 0.0}, "threshold_shift_V": 0.578, "largest_force_left_eV_per_angstrom": 0.064, "dopants": {"Ga": {"effective_coordination_number": 4.41, "oxygen_bond_angstrom": 1.889, "share_of_its_oxygens_on_Si": 0.33, "share_of_its_oxygens_on_Hf": 0.67}, "Y": {"effective_coordination_number": 5.3, "oxygen_bond_angstrom": 2.277, "share_of_its_oxygens_on_Si": 0.72, "share_of_its_oxygens_on_Hf": 0.36}}, "Si_O_Si_bridges": 39, "oxygens_on_one_Si": 18, "O_O_bonds": 0}, "structure_from_the_learned_potentials": {"cell_angstrom": [10.5, 10.5, 29.0], "elements": "O Si O Si O O O Si Si Si Si O O O O O O O Si O O O O O O O O Si Si O O O Si Si Si Si O O O O O Si O Si Si O O Si O O O Si Si Si O O Si O O O O O O O O O O Si Si O O Si O O O Hf Hf O O O O Hf Hf O O Hf O O O Hf Hf O Hf O O O O O O Hf Hf Hf O Hf Hf O O O O O O O O O Hf Hf Hf O O O O Hf Hf O O O Hf O O Hf O Hf Hf O Hf O O O O Hf O O O O Ga O Y O Y O O O O Y O O O O Y Ga Y O O Y", "tags": "00011100100010000111001100100010110000110000111000011111110011111011111012211122112222122111112111222211121111111112222122222211112121212212222211111111111111111111", "positions_angstrom": [[5.39, 8.342, 5.843], [2.246, 3.444, 5.927], [2.34, 6.485, 7.911], [3.714, 9.106, 10.815], [8.41, 4.769, 11.054], [9.032, 7.878, 12.619], [1.194, 2.421, 5.209], [0.856, 8.887, 6.425], [7.197, 4.38, 10.052], [4.861, 2.137, 6.541], [2.404, 6.354, 6.282], [0.125, 1.775, 7.534], [7.351, 6.095, 15.076], [1.341, 10.381, 5.988], [5.27, 7.155, 8.158], [6.27, 3.005, 6.553], [5.158, 4.375, 8.402], [5.472, 6.398, 13.186], [2.866, 1.478, 10.609], [8.189, 10.302, 12.574], [3.773, 2.955, 5.634], [7.704, 4.504, 8.437], [7.268, 3.805, 13.805], [8.552, 8.79, 16.523], [3.962, 6.274, 5.913], [1.108, 8.76, 8.023], [2.628, 8.295, 9.921], [6.443, 4.4, 7.406], [5.823, 9.786, 6.456], [7.312, 9.922, 5.868], [6.039, 5.338, 10.894], [1.628, 7.661, 5.687], [1.019, 6.444, 14.242], [7.56, 0.932, 11.562], [0.986, 2.712, 8.514], [5.941, 8.342, 9.014], [6.418, 5.698, 6.414], [5.719, 9.681, 8.085], [3.634, 0.143, 10.217], [0.422, 2.319, 13.242], [4.353, 1.982, 8.092], [0.433, 1.247, 6.031], [5.031, 0.62, 5.983], [8.786, 10.09, 6.42], [1.082, 0.851, 13.128], [5.183, 8.491, 10.419], [3.604, 9.167, 12.419], [1.553, 7.498, 8.924], [9.752, 8.802, 6.157], [9.444, 0.815, 5.568], [1.853, 4.984, 5.592], [4.815, 5.506, 11.995], [1.8, 6.114, 11.526], [7.192, 4.472, 15.292], [0.3, 10.066, 12.572], [2.422, 1.38, 12.178], [9.404, 9.343, 12.093], [3.8, 2.814, 10.418], [0.121, 3.906, 9.161], [8.699, 10.322, 8.036], [7.543, 8.198, 9.201], [6.375, 2.942, 9.991], [8.238, 4.188, 16.504], [0.962, 6.547, 10.152], [1.51, 1.776, 9.768], [2.088, 3.343, 7.526], [1.427, 4.609, 12.023], [8.298, 9.649, 9.445], [4.907, 2.988, 9.252], [8.678, 2.01, 11.257], [9.538, 9.355, 10.443], [5.295, 6.881, 6.556], [6.549, 0.822, 16.364], [7.809, 0.58, 23.787], [7.481, 9.33, 21.974], [4.667, 6.024, 19.474], [7.753, 10.249, 17.503], [8.564, 8.865, 19.25], [10.25, 0.585, 23.736], [4.952, 9.337, 21.777], [3.445, 6.077, 11.36], [2.478, 4.039, 17.876], [1.118, 4.08, 22.262], [2.558, 4.079, 23.789], [4.999, 7.585, 23.736], [8.955, 5.831, 23.362], [6.223, 9.058, 18.131], [7.809, 4.08, 23.791], [2.232, 2.33, 21.974], [10.288, 2.265, 19.55], [10.402, 9.356, 19.591], [3.69, 4.267, 19.565], [7.404, 4.338, 18.364], [6.033, 0.651, 20.108], [2.559, 0.58, 23.788], [3.582, 5.801, 17.45], [9.033, 3.888, 19.414], [1.337, 9.273, 17.996], [7.481, 2.332, 21.975], [3.703, 5.83, 23.363], [3.704, 9.329, 23.362], [6.368, 4.082, 22.264], [8.739, 6.273, 18.418], [10.36, 5.671, 19.591], [2.367, 0.618, 17.995], [2.231, 9.33, 21.974], [5.682, 4.096, 15.808], [6.093, 7.543, 20.208], [9.212, 0.814, 18.604], [0.967, 4.043, 20.105], [6.168, 1.398, 12.228], [6.215, 4.139, 20.153], [6.231, 2.733, 18.074], [3.042, 3.458, 16.052], [5.037, 2.463, 19.692], [1.118, 0.581, 22.263], [8.955, 2.331, 23.364], [10.25, 4.086, 23.733], [10.204, 2.338, 21.778], [0.636, 7.528, 20.086], [7.81, 7.58, 23.788], [1.119, 7.581, 22.26], [8.954, 9.33, 23.363], [2.559, 7.579, 23.786], [10.203, 9.34, 21.777], [10.202, 5.839, 21.777], [4.95, 9.376, 19.681], [4.565, 1.829, 14.4], [1.142, 2.337, 18.035], [2.342, 7.501, 17.264], [2.231, 5.829, 21.974], [4.942, 2.057, 16.391], [6.368, 7.581, 22.262], [3.732, 2.282, 18.153], [6.368, 0.58, 22.262], [6.224, 6.022, 18.169], [7.482, 5.83, 21.976], [10.25, 7.586, 23.733], [3.657, 7.772, 19.098], [3.704, 2.33, 23.364], [4.954, 2.336, 21.78], [4.999, 4.085, 23.735], [5.0, 0.582, 23.734], [4.952, 5.839, 21.779], [7.326, 7.562, 18.755], [3.48, 0.168, 19.522], [9.248, 6.781, 16.146], [0.875, 0.587, 20.136], [2.431, 3.319, 13.816], [1.376, 7.103, 12.784], [7.231, 0.111, 10.178], [3.589, 7.962, 15.804], [1.053, 5.721, 17.937], [7.863, 6.15, 12.809], [3.683, 0.347, 16.558], [0.931, 7.368, 15.648], [1.861, 0.507, 14.493], [10.019, 5.799, 14.257], [10.199, 3.428, 11.209], [5.757, 2.753, 13.281], [3.708, 9.986, 14.392], [2.326, 5.476, 14.534], [4.463, 4.086, 12.835], [4.393, 5.927, 15.223]]}, "structure_after_r2SCAN": {"cell_angstrom": [10.5, 10.5, 29.0], "elements": "O Si O Si O O O Si Si Si Si O O O O O O O Si O O O O O O O O Si Si O O O Si Si Si Si O O O O O Si O Si Si O O Si O O O Si Si Si O O Si O O O O O O O O O O Si Si O O Si O O O Hf Hf O O O O Hf Hf O O Hf O O O Hf Hf O Hf O O O O O O Hf Hf Hf O Hf Hf O O O O O O O O O Hf Hf Hf O O O O Hf Hf O O O Hf O O Hf O Hf Hf O Hf O O O O Hf O O O O Ga O Y O Y O O O O Y O O O O Y Ga Y O O Y", "tags": "00011100100010000111001100100010110000110000111000011111110011111011111012211122112222122111112111222211121111111112222122222211112121212212222211111111111111111111", "positions_angstrom": [[5.39, 8.342, 5.843], [2.246, 3.444, 5.927], [2.34, 6.485, 7.911], [3.691, 9.116, 10.789], [8.425, 4.933, 10.934], [9.157, 8.027, 12.897], [1.194, 2.421, 5.209], [0.856, 8.887, 6.425], [7.189, 4.482, 10.0], [4.861, 2.137, 6.541], [2.404, 6.354, 6.282], [0.125, 1.775, 7.534], [7.456, 6.361, 14.497], [1.341, 10.381, 5.988], [5.27, 7.155, 8.158], [6.27, 3.005, 6.553], [5.158, 4.375, 8.402], [5.44, 6.723, 12.791], [2.824, 1.443, 10.61], [8.122, 10.327, 12.578], [3.773, 2.955, 5.634], [7.704, 4.504, 8.437], [7.264, 4.05, 13.278], [8.572, 9.4, 15.776], [3.962, 6.274, 5.913], [1.108, 8.76, 8.023], [2.572, 8.314, 9.937], [6.443, 4.4, 7.406], [5.823, 9.786, 6.456], [7.312, 9.922, 5.868], [6.099, 5.625, 10.629], [1.628, 7.661, 5.687], [1.358, 6.712, 13.998], [7.529, 0.971, 11.563], [0.986, 2.712, 8.514], [5.941, 8.342, 9.014], [6.418, 5.698, 6.414], [5.719, 9.681, 8.085], [3.611, 0.135, 10.168], [0.516, 2.528, 13.184], [4.353, 1.982, 8.092], [0.433, 1.247, 6.031], [5.031, 0.62, 5.983], [8.786, 10.09, 6.42], [1.1, 1.039, 13.226], [5.165, 8.495, 10.404], [3.623, 9.184, 12.377], [1.553, 7.498, 8.924], [9.752, 8.802, 6.157], [9.444, 0.815, 5.568], [1.853, 4.984, 5.592], [4.79, 5.741, 11.677], [1.799, 6.201, 11.311], [7.248, 4.733, 14.745], [0.26, 10.275, 12.686], [2.458, 1.305, 12.205], [9.438, 9.471, 12.202], [3.757, 2.771, 10.4], [0.121, 3.906, 9.161], [8.699, 10.322, 8.036], [7.542, 8.217, 9.301], [6.299, 3.084, 10.124], [8.257, 4.383, 15.941], [0.824, 6.565, 10.024], [1.471, 1.766, 9.787], [2.088, 3.343, 7.526], [1.473, 4.722, 11.858], [8.323, 9.682, 9.472], [4.873, 3.0, 9.262], [8.618, 2.095, 11.322], [9.514, 9.362, 10.546], [5.295, 6.881, 6.556], [6.6, 1.407, 15.692], [7.814, 1.117, 23.148], [7.486, 9.867, 21.335], [4.747, 6.496, 18.873], [7.77, 10.794, 16.817], [8.59, 9.38, 18.542], [10.254, 1.122, 23.098], [4.957, 9.873, 21.139], [3.416, 6.163, 10.978], [2.444, 4.511, 17.519], [1.123, 4.617, 21.624], [2.563, 4.616, 23.15], [5.004, 8.121, 23.097], [8.959, 6.367, 22.724], [6.233, 9.588, 17.446], [7.814, 4.617, 23.153], [2.236, 2.867, 21.336], [10.258, 2.764, 18.902], [10.411, 9.883, 18.95], [3.728, 4.757, 19.113], [7.466, 4.897, 17.71], [5.975, 1.17, 19.48], [2.564, 1.116, 23.15], [3.63, 6.216, 17.0], [9.044, 4.45, 18.819], [1.3, 9.756, 17.378], [7.486, 2.868, 21.337], [3.708, 6.366, 22.725], [3.709, 9.865, 22.724], [6.373, 4.618, 21.625], [8.76, 6.79, 17.683], [10.341, 6.208, 18.939], [2.344, 1.084, 17.254], [2.236, 9.867, 21.336], [5.709, 4.535, 15.275], [6.166, 8.042, 19.546], [9.187, 1.352, 17.964], [0.998, 4.564, 19.438], [6.1, 1.356, 12.204], [6.26, 4.783, 19.505], [6.271, 3.256, 17.521], [3.005, 3.756, 15.735], [5.097, 3.045, 19.114], [1.122, 1.117, 21.625], [8.96, 2.867, 22.726], [10.254, 4.622, 23.094], [10.208, 2.874, 21.14], [0.625, 8.058, 19.461], [7.814, 8.117, 23.15], [1.123, 8.117, 21.622], [8.959, 9.867, 22.724], [2.563, 8.115, 23.148], [10.207, 9.876, 21.138], [10.207, 6.376, 21.139], [4.934, 9.892, 19.019], [4.438, 2.287, 14.006], [1.116, 2.816, 17.44], [2.397, 7.982, 16.852], [2.236, 6.366, 21.336], [4.958, 2.57, 15.965], [6.373, 8.117, 21.624], [3.707, 2.7, 17.771], [6.372, 1.116, 21.624], [6.229, 6.57, 17.397], [7.486, 6.366, 21.338], [10.254, 8.122, 23.095], [3.677, 8.208, 18.614], [3.708, 2.866, 22.726], [4.958, 2.873, 21.142], [5.004, 4.621, 23.097], [5.004, 1.118, 23.096], [4.957, 6.376, 21.14], [7.344, 8.098, 18.039], [3.325, 0.421, 18.811], [9.348, 7.443, 15.248], [0.83, 1.121, 19.526], [2.542, 3.698, 13.611], [1.444, 7.285, 12.467], [7.262, 0.18, 10.154], [3.771, 8.513, 15.527], [1.132, 6.241, 17.419], [7.636, 6.54, 12.269], [3.948, 0.783, 16.17], [1.144, 7.878, 15.159], [1.852, 0.714, 14.616], [10.525, 5.837, 14.212], [10.158, 3.535, 11.227], [5.75, 2.979, 12.854], [3.865, 10.452, 14.081], [2.786, 5.939, 14.2], [4.53, 4.307, 12.397], [4.75, 6.603, 15.005]]}, "run_times": ["melt and quench of 2 cells with the learned potential PET-MAD, 64 runs (164 atoms): 2,831 to 5,038 s each on 4 vCPUs (AMD EPYC, Intel Xeon).", "r²SCAN relaxation, 128 runs (164 atoms): 103 to 878 s each on 16 vCPUs (AMD EPYC, Intel Xeon).", "HSE06 single point, 4 runs (164 atoms): 434 to 702 s each on 16 vCPUs (AMD EPYC, Intel Xeon)."]}